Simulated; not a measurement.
{"step": "Co(iPr-amd)2* → Co(CH3CH(CH3)NC(CH3)NC(CH3)CH3)(iPr-amd)* + H*", "covered_by": "iPr-amd*, 1 in the cell, or 0.6 a nm²", "abbreviations": {"iPr-amd": "N,N'-diisopropylacetamidinate, C8H17N2"}, "face": "CoSi(100)", "about": "Part of a network of reactions for the thermal atomic layer deposition of CoSi on itself. The slab was cut from the crystal at rev-vdW-DF2's lattice (a = 4.419 Å), and is 7.5 Å thick, with its lowest 50% of atoms held and Co and Si outermost. In rev-vdW-DF2 it had the lowest surface energy, by only 1 to 3%, of 29 endings of 6 low-index faces that aren't polar, each in its smallest cell, at chemical potentials midway between those of the film's equilibria with its two neighbouring solids. In rev-vdW-DF2's tests of this slab with Cl, CO and an adatom, a finer k-mesh than the energies' moved an energy of adsorption by up to 0.008 eV (0.5%), a wider cell (where the site was the same) by 0.005 eV (0.3%), and more held layers by 0.01 eV (0.7%), where the percentages are of those energies' mean size. The clean slab has no moment in rev-vdW-DF2, but r²SCAN+rVV10 has a magnetic state that is 20 meV an atom lower, which isn't used.", "method": "Plane-wave PAW DFT in our DFT code. rev-vdW-DF2 made the structures and vibrations, from starts that learned potentials proposed, and r²SCAN+rVV10, optB88-vdW and RPBE are single points on those structures. optB88-vdW is close kin to rev-vdW-DF2, so their agreement shows little. RPBE has no dispersion, so it binds large fragments too weakly, to the slab and to each other. A star marks what is adsorbed. Energies are electronic, with no zero-point energy unless they say so. PET-MAD ran with D3 dispersion. The slab is Co64Si64, with its lowest 64 atoms held, in a cell of 1.56 nm² by 25 Å, with a dipole correction. Its k-mesh is 2×2 shifted for structures and 2×2 shifted for energies, which are extrapolated from a Gaussian smearing of 0.2 eV. Each energy had a search for lower electronic states. rev-vdW-DF2's also tested for a magnet, and the other methods have spin only where it found one. In a bond or a structure the slab's atoms are marked (s) and the layer's (l), and z is from the slab's highest atom under the layer alone. Atoms count as bonded within 1.22 times the sum of their covalent radii plus 0.1 Å, and hollows of different stacking aren't told apart. Wavenumbers are with the slab held still, so by the reduced mass the stretch of a bond to one of its atoms is too low, by up to about half where that atom is much the lighter. The layer is held still too, so the stretch of a heavy atom's bond to one of its light atoms can be several times too low. The layer's copies are spectators, and whatever the equation names is added to them. Every structure has that same count, which stay whole on the slab but are arranged anew, and its energy is taken against the layer alone, as its own search arranged it, which needn't be the lowest way. What is added can squeeze the spectators into the rest of a small cell, which can cost more than on a wide face at this coverage. Only a metal atom that is added, bare or in a complex, may bond to spectators, and not if one of its ligands is their like. Any other bond to one counts as another species, and so as another step. Whether such a layer would form, or last at a process's temperature, isn't tested here. Each reactant and product is at its lowest found, in a cell of its own with the whole layer. But Co(iPr-amd)2* was sought by landing the free molecule, so a lower form may lie behind a barrier. A path may pass through such a form, and the values still count from the given one.", "the_layer_alone_in_rev-vdW-DF2": {"copies_by_their_bonds": {"N to 1 Co; N to 1 Si": 1}}, "search": "The learned potential PET-MAD began 18 scans and 40 guesses with the bonds half made, tried tops in 64 further arrangements of the spectators, and refined the lowest. DFT tried 2 of its lowest paths, and a lower one may exist. Moves between sites, of the spectators too, are taken to be faster than the step.", "known_errors": ["Against 15 barriers of small molecules on Ru, Rh, Ir and NiAl, derived from measurements (three are those of functionals that match molecular beams, one of them RPBE), the mean absolute error was 0.41 eV (46% of the mean size) in rev-vdW-DF2, 0.50 (55%) in r²SCAN+rVV10, 0.35 (39%) in optB88-vdW and 0.16 (18%) in RPBE. On average rev-vdW-DF2 put the 7 from the gas 0.56 eV (77%) too low, the 5 splittings on the surface 0.29 eV (31%) too low and the 3 recombinations 0.28 eV (22%) too high. In rev-vdW-DF2, 29 differences between them of over 0.2 eV (0.87 on average) were 58% off, and 86% had the right sign. So rev-vdW-DF2 missed our pass mark (0.2 eV and 25%, with differences under 50% off and 85% right in sign). RPBE met it. Trends between faces are barely tested. No measured case had a halogen, a precursor or a large ligand, or was on Mo or a silicide.", "In all 26 whole reactions that were checked against tabulated enthalpies (of metal halides, carbonyls and RuO₄), all four methods put the way from the gaseous precursor to the film too far uphill, by a mean 1.6 to 1.9 eV a molecule (47% to 57% of the mean size). Their spread doesn't show this error, and how it's shared among the steps is unknown.", "That check is of clean faces. Among spectators only two values were checked, water's binding among O on Ru and CO's barrier to burning among O on Rh (with 0.44 of a layer, against the measured 0.5), and the mean absolute error was 0.18 eV (20% of the mean size) in rev-vdW-DF2, 0.33 (37%) in r²SCAN+rVV10, 0.18 (21%) in optB88-vdW and 0.27 (30%) in RPBE. These are too few for a pass.", "A lower arrangement may exist. A fragment that is no step's reactant has seldom had such a start.", "Of 161 random states and tops on covered faces, a search twice as long from another seed found one lower by over 0.1 eV for 29 (18%), by 1.12 eV at most, and only a higher one for 25. It found one for 1 of the 2 that had none.", "In 14 random cases with no spin in the narrower cells, VASP's r²SCAN+rVV10 gave the saddles' heights over their two ends within 0.008 eV of this program's on average (1.0% of their mean size), and 0.04 eV at worst."], "outcome": "The top is a saddle that was converged on DFT's forces, with a negative curvature along its mode. DFT relaxations from its two sides gave the structures before and after it. Those could stop at 0.05 eV/Å, so either may be a shelf and no true minimum. It's the highest point of a path of several stages, not all of which DFT followed.", "top_above_the_reactants_eV": {"covered": {"rev-vdW-DF2": 1.51, "r²SCAN+rVV10": 1.58, "optB88-vdW": 1.58, "RPBE": 1.76, "range": "0.25 eV, 16% of their mean size (0.07 eV without RPBE)"}, "clean": {"rev-vdW-DF2": 0.78, "r²SCAN+rVV10": 0.84, "optB88-vdW": 0.83, "RPBE": 0.84}}, "top_above_the_free_molecule_eV": {"covered": {"rev-vdW-DF2": -1.4, "optB88-vdW": -1.64, "RPBE": 3.72, "range": "5.36 eV, 238% of their mean size (0.24 eV without RPBE)", "signs": "differ, but only by RPBE's"}, "clean": {"rev-vdW-DF2": -3.57, "optB88-vdW": -3.6, "RPBE": 0.58}}, "rise_of_the_top_from_the_clean_face_eV": {"rev-vdW-DF2": 2.17, "r²SCAN+rVV10": 2.25, "optB88-vdW": 1.96, "RPBE": 3.13, "range": "1.17 eV, 49% of their mean size (0.29 eV without RPBE)", "signs": "agree"}, "entrance": "PET-MAD pressed the molecule through the layer onto the slab and lifted it off in several ways, and DFT relaxed only the highest point of the lowest one or two, with the height of its centre held and springs that keep its bonds from stretching far, which can raise it. A point whose layer then moved by over 0.8 Å is passed over, so the easiest way in may be lower. It lay 5.7 Å from the slab, and at -0.50 eV against the free molecule in rev-vdW-DF2. So no clear barrier over the gas was seen, but the potential may hide one further in. The layer moved by up to 0.3 Å in that relaxation, so a point further in may lie higher.", "rates": {"about": "By transition-state theory, at kT/h over the highest in free energy of the top and the two sides, with no tunnelling, diffusion or count of equivalent paths. Where two fragments meet, a constant is per site, and is to be multiplied by both coverages. The adsorbate's atoms vibrate harmonically on a rigid slab, with imaginary modes and those under 50 cm⁻¹ raised to that, which understates the entropy of what is loosely bound. They leave out the layer's own vibrations and the entropy of its arrangements. The products apart have no energy here, so no rise to them is counted.", "°C": [200, 300, 400], "forward": {"rev-vdW-DF2_zero_point_change_to_the_top_eV": -0.19, "rev-vdW-DF2_prefactor_over_the_top_at_300_°C_per_s": "2.5e+12", "log10_rate_constant_per_s": {"rev-vdW-DF2": [-1.6, 0.9, 2.6], "r²SCAN+rVV10": [-2.4, 0.2, 2.1], "optB88-vdW": [-2.4, 0.2, 2.1], "RPBE": [-4.3, -1.4, 0.7], "range": [2.7, 2.3, 1.9], "range_without_RPBE": [0.8, 0.7, 0.5]}}, "from_the_gas": {"about": "Of an ideal gas that is trapped at every collision, and then either leaves or takes this step, on 15 sites a nm². It assumes a free way to where the path begins, which may be a ready hole in the layer, so the real chance may be orders of magnitude lower.", "collisions_per_site_and_s_at_10_Pa": [4400.0, 4000.0, 3700.0], "log10_chance_per_collision_if_the_way_in_is_free": {"rev-vdW-DF2": [0.0, 0.0, -0.1], "optB88-vdW": [0.0, 0.0, 0.0], "RPBE": [-49.1, -42.4, -37.6], "range": [49.1, 42.4, 37.6], "range_without_RPBE": [0.0, 0.0, 0.1]}}}, "in_rev-vdW-DF2": {"apart": {"Co(iPr-amd)2*": "Co to 3 Co and 2 Si; N to 1 Co (×2)"}, "along_the_path": {"before": {"eV_against_the_top_on_the_structures_mesh": -1.48, "parting_C35–H36_Å": 1.1, "bonded": "Co to 3 Co and 2 Si; N to 1 Co (×2)"}, "top": {"eV_against_the_top_on_the_structures_mesh": 0.0, "parting_C35–H36_Å": 1.69, "bonded": "Co to 3 Co and 2 Si; N to 1 Co (×2); H to 1 Si"}, "after": {"eV_against_the_top_on_the_structures_mesh": -0.36, "parting_C35–H36_Å": 2.7, "bonded": "Co to 3 Co and 2 Si; N to 1 Co (×2); H to 1 Si"}}, "at_the_top": {"bonds_to_the_slab_Å": {"Co1–Si(s)": [2.25, 2.25], "Co1–Co(s)": [2.58, 2.64, 2.75], "N7–Co(s)": [2.02], "N34–Co(s)": [1.98], "H36–Si(s)": [1.67]}, "own_bonds_Å": {"C2–C6": 1.5, "Co1–N7": 2.03, "C6–N7": 1.44, "N7–C8": 1.52, "C8–C10": 1.52, "C8–C14": 1.53, "C6–N18": 1.29, "N18–C19": 1.47, "C19–C21": 1.52, "C19–C25": 1.53, "C29–C33": 1.51, "C33–N34": 1.39, "N34–C35": 1.37, "C35–C37": 1.51, "C35–C41": 1.5, "Co1–N45": 1.98, "C33–N45": 1.3, "N45–C46": 1.48, "C46–C48": 1.54, "C46–C52": 1.53}, "bader_charge_e": -0.88, "bader_charges_e": {"Co1": 0.3, "C2": -0.01, "C6": 0.95, "N7": -1.0, "C8": 0.31, "C10": 0.01, "C14": 0.02, "N18": -1.1, "C19": 0.35, "C21": 0.02, "C25": 0.02, "C29": 0.01, "C33": 0.97, "N34": -1.1, "C35": 0.46, "C37": 0.01, "C41": 0.0, "N45": -1.12, "C46": 0.32, "C48": -0.01, "C52": 0.02}, "work_function_eV": {"the_layer_alone": 3.95, "with_it": 3.17}, "moment_of_the_cell_μB": 1.14, "wavenumbers_cm-1": "811i 62 65 77 91 97 104 111 121 130 134 139 146 150 153 162 168 171 182 184 190 201 208 213 224 226 236 238 243 253 275 279 283 292 301 308 323 335 345 359 382 408 419 432 439 447 461 487 492 530 544 560 602 608 662 706 770 791 793 818 859 859 891 895 897 901 913 916 919 925 939 944 959 965 990 996 1002 1015 1036 1063 1078 1094 1099 1102 1111 1115 1129 1136 1147 1189 1206 1233 1242 1269 1282 1295 1312 1315 1333 1335 1336 1337 1339 1343 1346 1349 1353 1357 1358 1362 1396 1400 1404 1406 1408 1417 1421 1424 1427 1430 1431 1434 1437 1441 1443 1448 1451 1455 1457 1461 1548 1588 2616 2861 2870 2892 2894 2912 2917 2931 2933 2938 2949 2951 2952 2982 2987 2988 2990 2993 2995 2998 3004 3004 3009 3014 3017 3021 3032 3036 3057 3058 3074 3078 3084", "to_the_nearest_spectators_Å": ["H3–H(l) 1.89"], "structure_Å": "Co1 0.00 0.00 1.11; C2 -2.84 -2.71 2.90; H3 -2.76 -3.44 2.09; H4 -3.90 -2.47 3.03; H5 -2.47 -3.18 3.83; C6 -2.03 -1.48 2.58; N7 -0.73 -1.67 2.01; C8 0.31 -2.12 3.02; H9 1.27 -1.77 2.59; C10 0.45 -3.62 3.27; H11 1.33 -3.78 3.91; H12 0.60 -4.19 2.34; H13 -0.42 -4.02 3.81; C14 0.08 -1.45 4.38; H15 -0.86 -1.79 4.83; H16 0.89 -1.73 5.07; H17 0.04 -0.36 4.29; N18 -2.42 -0.27 2.79; C19 -3.75 0.00 3.34; H20 -4.51 -0.61 2.80; C21 -4.08 1.47 3.10; H22 -3.98 1.73 2.03; H23 -3.39 2.11 3.67; H24 -5.11 1.71 3.41; C25 -3.83 -0.31 4.84; H26 -3.09 0.29 5.39; H27 -4.83 -0.06 5.23; H28 -3.64 -1.37 5.06; C29 2.42 2.68 3.42; H30 2.90 3.35 2.69; H31 1.73 3.27 4.03; H32 3.22 2.30 4.07; C33 1.79 1.55 2.65; N34 2.69 0.78 1.92; C35 3.57 0.02 2.63; H36 3.36 -1.35 1.66; C37 3.26 -0.31 4.08; H38 2.21 -0.15 4.33; H39 3.52 -1.36 4.29; H40 3.88 0.31 4.76; C41 5.04 0.09 2.40; H42 5.58 -0.66 3.01; H43 5.32 -0.05 1.35; H44 5.39 1.09 2.70; N45 0.51 1.32 2.49; C46 -0.50 2.26 3.02; H47 -1.45 1.87 2.61; C48 -0.29 3.68 2.49; H49 0.70 3.86 2.07; H50 -1.06 3.90 1.69; H51 -0.47 4.44 3.26; C52 -0.66 2.19 4.54; H53 -1.03 1.21 4.85; H54 0.27 2.40 5.09; H55 -1.41 2.94 4.86; Co(s) -1.43 0.15 -1.03; Si(s) 0.77 -0.84 -0.84; Si(s) 0.19 1.82 -0.19; Co(s) 2.38 0.75 -0.03; Co(s) -0.79 -2.31 0.09; Si(s) 3.38 -1.43 -0.01; H(l) -1.55 -4.89 2.14"}}, "notes": ["Each method takes the free molecule at its own lowest spin, with 1 unpaired electron in rev-vdW-DF2, but 3 in r²SCAN+rVV10 and 3 in RPBE. On the surface they all began from rev-vdW-DF2's spin, so one that favours another may bind it too weakly, by up to several tenths of an eV.", "In RPBE the reactant lies above the free molecule at this structure, so barriers and rates from that state mean little there."], "doubts": ["Some of these results are doubtful; see the notes after them."], "notes_on_the_results": {"doubts": ["Co(iPr-amd)2* has a moment, but r²SCAN+rVV10 would make the whole slab a magnet. So that method ran without spin, and its energy includes rev-vdW-DF2's change with spin, of -0.10 eV.", "In rev-vdW-DF2 1 of 7 starts of Co(iPr-amd)2* didn't stay as they were. The lowest of those became Co(iPr-amd)* + iPr-amd*, 0.40 eV above the given state, which may be short-lived.", "Co(iPr-amd)2* on the clean face has a moment, but r²SCAN+rVV10 would make the whole slab a magnet. So that method ran without spin, and its energy includes rev-vdW-DF2's change with spin, of -0.08 eV.", "The top has a moment, but r²SCAN+rVV10 would make the whole slab a magnet. So that method ran without spin, and its energy includes rev-vdW-DF2's change with spin, of -0.05 eV.", "The clean face's top has a moment, but r²SCAN+rVV10 would make the whole slab a magnet. So that method ran without spin, and its energy includes rev-vdW-DF2's change with spin, of -0.00 eV."]}, "run_times": ["a search for a fragment's layers with the learned potential PET-MAD (236 atoms): 4,004 s on 16 vCPUs (AMD EPYC).", "anneals by molecular dynamics, and relaxations with a learned potential, and not DFT (155 atoms): 88 s on one shared H100.", "relaxations with a learned potential, and not DFT (155 atoms): 2 s on one shared H100.", "rev-vdW-DF2 relaxation of a slab in our DFT code, 5 runs (155 atoms): 577 to 830 s each on 16 vCPUs (AMD EPYC).", "rev-vdW-DF2 single point on a slab in our DFT code, with a search for lower electronic states, 4 runs (155 to 210 atoms): 55 to 2,874 s each on 16 vCPUs (AMD EPYC, Intel Xeon).", "a search for a fragment's poses with the learned potential PET-MAD (183 atoms): 3,096 s on 16 vCPUs (AMD EPYC).", "a search for a step's saddles with the learned potential PET-MAD, 2 runs (183 to 210 atoms): 3,241 to 6,209 s each on 16 vCPUs (AMD EPYC).", "a search for a fragment's poses among spectators with the learned potential PET-MAD (210 atoms): 3,225 s on 16 vCPUs (AMD EPYC).", "rev-vdW-DF2 search for a saddle and its ends in our DFT code, with the learned potential PET-MAD choosing the steps (210 atoms): 6,640 s on 16 vCPUs (AMD EPYC).", "r²SCAN+rVV10 single point on a slab in our DFT code, with a search for lower electronic states, 2 runs (155 to 210 atoms): 227 to 270 s each on 16 vCPUs (AMD EPYC).", "optB88-vdW single point on a slab in our DFT code, with a search for lower electronic states, 2 runs (155 to 210 atoms): 74 to 734 s each on 16 vCPUs (AMD EPYC).", "RPBE single point on a slab in our DFT code, with a search for lower electronic states, 2 runs (155 to 210 atoms): 94 to 981 s each on 16 vCPUs (AMD EPYC, Intel Xeon).", "rev-vdW-DF2 force constants of an adsorbate by finite differences in our DFT code, 10 runs (210 atoms): 1,964 to 4,155 s each on 16 vCPUs (AMD EPYC, Intel Xeon)."]}